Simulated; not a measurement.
{"formula": "Li3Eu2NbN4", "space_group": "C2/c", "property": "refractive index and optical absorption", "method": {"name": "r²SCAN by independent particles, moved to HSE06's gap, without excitons, local fields, phonons or spin–orbit coupling", "program": "dft", "known_error": "We have no test on magnets, and in our tests on 54 other crystals with direct gaps over 1.2 eV, it missed the refractive index measured below the gap by 3% on average."}, "notes": ["The onsets share the error of HSE06's gap. In our tests on three rock-salt chalcogenides of divalent europium, HSE06's gap was 1 to 1.5 eV narrower than the measured one, and we have no test on its other compounds.", "Coordinates of k are in the reciprocal axes of the conventional cell.", "The remaining notes are on the crystal's structure and ground state.", "r²SCAN can make the volume of a compound of divalent Eu 5% too small.", "r²SCAN puts europium's filled 4f states too high, so the real gap may be much wider than r²SCAN's.", "r²SCAN can choose the wrong magnetic order, or give one to a crystal that really has none."], "caution": "Some of these results are doubtful; see the notes after them.", "values": {"refractive_index_at_long_wavelengths": 2.62, "electronic_permittivity": 6.88, "refractive_index_at_589_nm": 3.24, "refractive_index_at_589_nm_by_polarisation": {"at 8° from a": 3.09, "nearly perpendicular to the ab plane": 3.26, "along b": 3.37}, "birefringence_at_long_wavelengths": 0.085, "birefringence_at_589_nm": 0.282, "abbe_number": null, "onset_of_direct_absorption_at_1_per_μm_eV": 1.8, "onset_above_band_gap_eV": 0.06, "onset_of_direct_absorption_at_10_per_μm_eV": 1.97, "direct_absorption_at_589_nm_per_μm": 17, "efficiency_of_an_ideal_solar_cell_0.5_μm_thick_by_direct_absorption_percent": 25.8}, "structure": {"cell": {"a": 10.573, "b": 5.542, "c": 10.929, "beta": 120.7}, "sites": [["Li", "4e", 0, 0.1417, 0.25], ["Li", "8f", 0.2019, 0.22, 0.5712], ["Eu", "8f", 0.1387, 0.2753, 0.099], ["Nb", "4e", 0, 0.6599, 0.25], ["N", "8f", 0.1049, 0.1293, 0.6859], ["N", "8f", 0.1244, 0.4457, 0.4071]], "relaxed_in": "r²SCAN", "starting_structure": "a calculated one from the Open Quantum Materials Database"}, "ground_state": {"method": "r²SCAN", "program": "dft", "energy_above_hull_meV_per_atom": 55, "magnetic_order": "ferromagnetic"}, "notes_on_the_results": {"notes": ["Every transition is moved up by 1.42 eV, which makes the least direct gap 1.79 eV, as in HSE06. The band gap in HSE06 is 1.73 eV, and without phonons nothing is absorbed between the two.", "The transition across r²SCAN's least direct gap, at a point near k = (0.13, 0, −0.49), is weak: its Kane energy 2|p|²/m is 0.09 eV, as a mean over polarisations. That is summed over the 2 transitions within about 0.03 eV of the lowest. No transition at that point up to 3.0 eV higher has a mean Kane energy of 1 eV.", "The polarisations' onsets lie close together: their spread, from where one reaches 1 per μm to where all do, is 0.08 eV.", "Up to 9 eV, the mean ε₂, smoothed by 0.1 eV, has peaks of 5.9 at 2.6 eV and 8.3 at 7.1 eV.", "Light of 589 nm lies above the direct gap, so the index there is the real part of a complex one, which we haven't tested and which can change fast with the wavelength. The mean index doesn't rise from 656 nm to 486, where it is 3.36 and 2.80, so it has no Abbe number.", "Sunlight (AM1.5G) offers 21.6 mA/cm² above the band gap of 1.73 eV, of which a film 500 nm thick on a mirror, with no reflection at its front, absorbs 19.6 by direct transitions. With only the radiative loss of a perfect absorber with that gap, a film's efficiency would be 25.8%. That is as uncertain as the absorption near the edge.", "The shift exceeds the gap that it corrects, so the strength of the absorption near the edge is uncertain. Where that absorption is strong, the index is uncertain too, even at long wavelengths. In a magnet one shift for all transitions is crude, and those within an ion's own shell, which colour many such crystals, are missing. r²SCAN misplaces the f levels of Eu, so the transitions from or to them are unreliable.", "The remaining notes are on the crystal's structure and ground state.", "The crystal's relaxation moved far from the starting structure."]}, "run_times": {"this_property": ["HSE06 single point with band energies (20 atoms, 30 k-points, bands at 8 k-points, spin-polarised): 42 s on 16 vCPUs (AMD EPYC).", "r²SCAN single point with independent-particle optics (20 atoms, 144 k-points, 72-point k-mesh for the optics, 208 bands, k·p interpolation between the k-points, spin-polarised): 2.3 min on 16 vCPUs (Intel Xeon).", "r²SCAN single point with independent-particle optics (20 atoms, 144 k-points, 1 k-point for the optics, 82 empty bands, spin-polarised): 64 s on 16 vCPUs (Intel Xeon).", "Together these used 66 vCPU-minutes."]}}